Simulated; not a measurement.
{"formula": "Sc6Sn2Si", "space_group": "P-62m", "property": "plasma frequency and Fermi velocity", "method": {"name": "r²SCAN", "program": "The DFT code and BoltzTraP2 26.3.1", "known_error": "In our tests on 28 metals, its plasma frequencies missed the measured ones by 13% in the median and were mostly too high, most of all in the magnets Fe and FeSn, at 1.7 and 2.6 times the measured."}, "notes": ["BoltzTraP2 interpolated the bands from 108 irreducible k-points. The sums over the Fermi surface are at 300 K, without spin–orbit coupling. The plasma frequency is Drude's, unscreened. All electrons are taken to have one mean free path λ, which isn't calculated. Correlations that make electrons heavier are left out.", "These are the figures of the magnetic order that is given, and can change much with that order.", "The remaining notes are on the crystal's structure and ground state.", "r²SCAN can give a metal moments that are too large, or that the real one lacks, and can choose the wrong order."], "structure": {"cell": {"a": 7.64, "c": 4.035}, "sites": [["Sc", "3f", 0.2427, 0, 0], ["Sc", "3g", 0.5995, 0, 0.5], ["Sn", "2c", "1/3", "2/3", 0], ["Si", "1b", 0, 0, 0.5]], "relaxed_in": "r²SCAN", "starting_structure": "a calculated one from the Alexandria database"}, "values": {"plasma_frequency_eV": 1.64, "rms_fermi_velocity_1e5_m_per_s": 2.26, "resistivity_times_mean_free_path_1e-16_ohm_m2": 45.5, "lowest_plasma_frequency_eV": 1.16, "highest_plasma_frequency_eV": 2.32, "resistivity_times_mean_free_path_along_best_axis_1e-16_ohm_m2": 22.4, "resistivity_times_mean_free_path_along_worst_axis_1e-16_ohm_m2": 93.8, "spin_polarisation_of_current_percent": 77}, "ground_state": {"method": "r²SCAN", "program": "dft", "energy_above_hull_meV_per_atom": 5, "magnetic_order": "ferromagnetic"}, "notes_on_the_results": {"notes": ["The plasma frequency is 1.16 eV in the ab plane and 2.32 along c, with a root mean square of 1.64.", "The resistivity times λ is 93.8 × 10⁻¹⁶ Ω m² in the ab plane and 22.4 along c, with a harmonic mean of 45.5.", "The mean plasma frequency is 1.54 eV for the majority spin and 0.55 eV for the minority spin, which add in squares. In these sums the two spins have 0.32 and 0.14 states per eV and atom, with root-mean-square velocities of 2.55 and 1.37 × 10⁵ m/s. With one relaxation time, the current's spin polarisation is 77%, in favour of the majority spin."]}, "run_times": {"this_property": ["r²SCAN single point with band energies, 3 runs (9 atoms, 588 k-points, spin-polarised): from 21 s (bands at 49 k-points) to 45 s (bands at 320 k-points) on 16 vCPUs (AMD EPYC), summing to 95 s.", "BoltzTraP2, band interpolation and Boltzmann transport, 2 runs (9 atoms, 13 bands): 3 s (49 irreducible k-points) and 4 s (108 irreducible k-points) on 4 vCPUs (AMD EPYC).", "Together these used 26 vCPU-minutes."]}}